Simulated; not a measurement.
{"formula": "FeTe2", "space_group": "Pnnm", "property": "point defect", "of": {"defect": "Fe vacancy"}, "method": {"name": "r²SCAN supercell at one k-point, searched from several starting structures in PBEsol, corrected for its size, and set against HSE06's band edges", "program": "VASP 6.6.1, with our DFT code for the band edges and the permittivity, and pydefect 0.10.1 for the correction", "known_error": "This sort of defect wasn't checked systematically, but donors' levels deeper than 0.1 eV were 0.4 eV from measured ones on average, and anion vacancies' 0.6 eV; formation energies were 0.5 eV off for Schottky and Frenkel pairs, nearly all in halides, and a like calculation of neutral oxygen vacancies was 0.8 eV off."}, "notes": ["Charges from +2 to −2 were calculated, in a supercell of 48 atoms whose images lie 10.5 Å apart. There, at one mean-value k-point, away from Γ, VASP relaxed 14 defect structures with PBEsol, and then, with r²SCAN, the best at each charge that the defect held. A relaxation stops, often at its first step in the second functional, once it is predicted to gain under 4 meV more in the first or 8 meV in the second, and that gain is counted. One that runs out of steps may have up to 50 meV left. The size correction (after Kumagai and Oba) uses a static permittivity of 21 to 32 by axis.", "This method has missed carriers that trap themselves on low-spin Co in its oxides, so it may miss one on Fe here, and a level near a band edge may in truth be deeper.", "Two or more of the vacancy's holes can bond the anions around it in many ways, and the search began from few of those. In our tests on cations' vacancies a wider one lowered some states by over 1 eV, and changed the stable charges of 25 of 38, mostly by adding a positive one low in the gap. So at the charges that hold that many holes the energy may be too high, and a stable charge or a level may be missing or wrong."], "caution": "Some of these results are doubtful; see the notes after them.", "structure": {"cell": {"a": 5.246, "b": 6.246, "c": 3.88}, "sites": [["Fe", "2a", 0, 0, 0], ["Te", "4g", 0.2241, 0.363, 0]], "relaxed_in": "r²SCAN", "starting_structure": "a calculated one from the Materials Project"}, "values": {"host_band_gap_eV": 1.09, "stable_charges": [0, -1, -2], "further_charges_may_be_stable": true, "transition_levels": [{"charges": "0/-1", "above_valence_band_eV": null, "below_conduction_band_eV": null}, {"charges": "-1/-2", "above_valence_band_eV": 0.48, "below_conduction_band_eV": 0.61}], "formation_energy_with_fermi_level_at_valence_band_top_eV": {"+2": 1.45, "0": null, "-1": 1.27, "-2": 1.75}, "formation_energy_with_fermi_level_in_mid_gap_eV": 0.66, "growth_for_these_energies": {"favours_the_defect": "most", "chemical_potentials_from_elements_at_0_K_eV": {"Fe": -0.27}, "in_equilibrium_with": ["the phases into which the crystal would decompose, in its place", "elemental Te", "solid FeTe from the Materials Project"]}, "unpaired_electrons": {"0": 2, "-1": 1, "-2": 0}}, "ground_state": {"method": "r²SCAN", "program": "our DFT code", "energy_above_hull_meV_per_atom": 25, "magnetic_order": "none"}, "notes_on_the_results": {"notes": ["Aligned by the mean electrostatic potential, HSE06's valence-band top lies 0.34 eV below r²SCAN's, and its conduction-band bottom 0.35 eV above r²SCAN's, whose gap is 0.40 eV with the supercell's settings. These values leave out spin–orbit coupling, which narrows the ground state's gap by 0.02 eV. Unless it is said below, a deep level stays put while those edges move, so its depth changes by that edge's shift.", "No positive state was found to be stable in the gap (though the crossing (+1/0) lies only 0.23 eV inside the valence band). It isn't clear whether one of its orbitals shifts with a band edge from r²SCAN to HSE06, which leaves its acceptor level (between 0.05 and 0.39 eV above the valence-band top) unsettled.", "At a charge of 0, with two unpaired electrons and 61% of the atoms' spin on six Fe, its 6 nearest Te (at first 2.56 Å away) move about 0.05 Å outwards. At a charge of −1, with one unpaired electron and 60% of the atoms' spin on three Fe, its 6 nearest Te (at first 2.56 Å away) move about 0.05 Å outwards. At a charge of −2, its 6 nearest Te (at first 2.56 Å away) move about 0.05 Å outwards.", "These energies put the crystal 25 meV per atom above its competing phases of other formulas, which is within the functional's error, so it is taken as level with them, which narrows the chemical potentials' range or fixes them.", "The following capture's numbers are only for information, and aren't settled, since its level may in truth be shallow. At a charge of −1 the defect can capture an electron from the conduction-band bottom, which frees 0.61 eV. The atoms then move, by 1.3 amu^½ Å in mass-weighted distance, and give 0.10 eV to phonons, so the emission peaks at 0.51 eV. Of that relaxation, 0.03 eV is the correction for the cell's size, mostly for the ions' polarisation beyond it. The motion and its forces are only those within the cell. They relax too little within the cell for the phonons' energy to be told from noise, but by a classical estimate the band is 0.17 eV wide at half its height at 300 K. As it came, that energy is 28 meV, for a Huang–Rhys factor of 3.8, which is only for information. The two states' parabolas cross 0.62 eV up, which is the classical barrier to capture without light. Any error in HSE06's gap passes into these energies.", "These numbers aren't settled, and are only for information. With the Fermi level at the valence-band top, the formation energy came out at 1.11 eV at a charge of +1 and 0.89 eV at 0. Counted from the valence-band top, the runs put the level (0/−1) at 0.39 eV.", "With the Fermi level less than 0.21 eV below the conduction-band bottom its energy is below zero, so it would form until it had pushed the Fermi level back.", "At a charge of +2, where it isn't stable, the last carriers may be the band's own, which only so small a cell holds near the defect. The depth of the level (−1/−2) is nearly all the valence-band top's move to HSE06's and the size correction, so it may in truth be shallow. Each charge's spin was chosen at a k-point that splits degenerate levels, and in PBEsol unless another came close there, so a higher one may be the true one. HSE06 may make the gap of a non-magnetic compound of Fe far too wide, as it does pyrite's by over 1 eV, so levels may lie nearer one edge or both than is given. The edges' error also passes into the formation energies of charged states, and of those with a shallow or localised carrier.", "The remaining notes are on the crystal's structure and ground state.", "In r²SCAN, a gap as narrow as this crystal's is often half the real one, or less."]}, "run_times": {"this_property": ["Our DFT code, r²SCAN single point (6 atoms, 72 k-points): 6 s on 4 vCPUs (AMD EPYC).", "Our DFT code, HSE06 single point with band energies (6 atoms, 175 k-points, bands at 8 k-points): 2.1 min on 16 vCPUs (AMD EPYC).", "Our DFT code, r²SCAN single point with band energies (6 atoms, 180 k-points, bands at 4 k-points): 8 s on 4 vCPUs (AMD EPYC).", "Our DFT code, r²SCAN DFPT Γ-point phonons, permittivity and Born charges with their ground state (6 atoms, 200 k-points, further k-points of its own for the field's response): 41 s on 16 vCPUs (AMD EPYC).", "pydefect, finite-size charge corrections, 16 runs: 2 to 3 s each on 4 vCPUs, summing to 33 s.", "Its runs, timed or not, include those on the perfect crystal, and any on an element, but not those behind its hull of competing phases."]}}